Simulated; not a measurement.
{"material": "amorphous Zr₁O₁.₇₁N₀.₁₉ on monolayer MoS₂", "family": "amorphous insulators on monolayer channels", "design": {"channel": "MoS2", "host": "Zr", "guest": null, "share": 0.3, "nitrogen": 0.1}, "what": "one periodic stack of amorphous Zr₁O₁.₇₁N₀.₁₉ and monolayer MoS₂, with two interfaces", "formula": "Mo12Zr38H8N8O68S24", "method": "A stack is periodic, with one perfect trigonal prismatic sheet of 12 formula units between the two faces of a film of the insulator. The film was melted and quenched alone by the learned potential PET-MAD, with every mass set to 25 u, and four hydrogens on each face, which extra anions balance (two H₂O in an oxide). Restraints kept it within 21 Å, the anions apart, and each hydrogen on an anion near its face. That potential, with D3's dispersion, laid the sheet on the film and set the stack's height. Then r²SCAN+rVV10 relaxed its atoms for up to about eight steps at Γ, and r²SCAN at one other k-point lined up the sheet and the film's middle by the potentials at their atoms. The insulator's edges are medians over 6 cells of the glass alone, which PET-MAD quenched and r²SCAN relaxed. They are from PBE0 with 1/ε∞ of exact exchange, in one snapshot of PET-MAD's zero-point and 300 K vibrations. The sheet is cut from the 2H crystal, as r²SCAN+rVV10 relaxes that. Its edges are the free sheet's in HSE06, each moved as spin–orbit coupling moves r²SCAN's. The code is our DFT code, but for the crystal, the spin–orbit shifts and the glass's ε∞, which are VASP's.", "check_against_measurements": {"summary": "This method failed its check, against 20 barriers for holes by photoemission on MoS₂ and WS₂ of one or more layers. A change of insulator was 1.31 eV off (root mean square), where 0.5 was allowed and predicting no change gives 1.28. The values were 1.0 eV off, and the worst, one each of TiO₂ and ZnO, 2.5 eV. Three changes of channel on silica were 0.95 eV off, against 0.57. Six conduction edges by internal photoemission were from 0.4 eV too low to 1.4 eV too high. These figures are from before hydrogen was tethered to the anions in the melt. The channel's gap, which the barrier for electrons subtracts, is unchecked, as are the density, the permittivity and the bonds.", "properties": {}}, "caveats": ["The barriers rest on the dipoles of the film's faces, which the potential and the assumed amount of hydrogen set, and the standard errors leave that out. The potential feels no long-range field, and nothing keeps a film unpolarised. So a stack's barriers are for the film's middle, between faces whose own can differ by 2 eV. An insulator that is grown on a sheet may meet it quite differently, and its screening of the sheet's gap isn't included.", "A stack has a gap if r²SCAN gives it over 0.3 eV at its one k-point. The others are averaged in, and the mean is unsound if they are the majority.", "By our own rule, a cell is partly crystallised if its cations' strongest Bragg peak is over half a perfect crystal's. Glassy ones have 0.15 to 0.4 of it, and some lie between.", "The hybrid's gaps of these glasses can miss those of real films by about 2 eV either way. Silica's is 9.9 eV against a measured 8.9 (Afanas'ev and Stesmans, 2000).", "The quick quench leaves defects in some films, such as molecules of water, or silicon with under four anions."], "against_photoemission": "This very pair wasn't compared. In the check's ZrO₂ on monolayer MoS₂, the barrier for holes is 1.51 eV below one group's measured value. In the check's ZrO₂ on multilayer MoS₂, the barrier for holes is 0.23 eV above one group's measured value. Those two groups' measurements conflict by about 1.7 eV, once the calculated change with thickness is allowed for. Nitrogen moves the valence edge, and this design may miss by another amount.", "this_stack": {"electron_barrier_ev": 1.19, "hole_barrier_ev": 1.458, "r2scan_gap_at_one_k_point_ev": 2.133}, "mean_of_all_stacks": {"electron_barrier_ev": 1.592, "hole_barrier_ev": 1.056, "percent_with_a_gap": 100.0}, "partly_crystallised": false, "strongest_bragg_peak_of_the_cations": 0.27, "closest_pair_across_without_hydrogen": {"atoms": "S–O", "angstrom": 2.94}, "hydrogens_on_no_anion": 0, "quench_ps": 14.1, "structure_from_learned_potential": {"lattice_angstrom": [[11.0, 0.0, 0.0], [-5.5, 9.526, 0.0], [0.0, 0.0, 25.016]], "sites_fractional": [["Mo", 0.1605, 0.6523, 0.0529], ["S", 0.827, 0.3196, 0.991], ["S", 0.8274, 0.3187, 0.1152], ["Mo", 0.3258, 0.9842, 0.0538], ["S", 0.9937, 0.6526, 0.9911], ["S", 0.9947, 0.6533, 0.1154], ["Mo", 0.1598, 0.1522, 0.0531], ["S", 0.8275, 0.8185, 0.9907], ["S", 0.8275, 0.8203, 0.1152], ["Mo", 0.3271, 0.4859, 0.0528], ["S", 0.9945, 0.153, 0.9906], ["S", 0.9932, 0.1524, 0.1149], ["Mo", 0.4924, 0.8175, 0.052], ["S", 0.1605, 0.4858, 0.9907], ["S", 0.1606, 0.4859, 0.1149], ["Mo", 0.4935, 0.3185, 0.0538], ["S", 0.1605, 0.9858, 0.9913], ["S", 0.1594, 0.986, 0.1155], ["Mo", 0.6608, 0.6534, 0.0534], ["S", 0.3273, 0.3186, 0.9912], ["S", 0.3262, 0.3195, 0.1153], ["Mo", 0.828, 0.9857, 0.0523], ["S", 0.4942, 0.6514, 0.9905], ["S", 0.4932, 0.6529, 0.1149], ["Mo", 0.6601, 0.1517, 0.0529], ["S", 0.3258, 0.8192, 0.9906], ["S", 0.3272, 0.818, 0.1151], ["Mo", 0.8277, 0.4864, 0.0535], ["S", 0.4917, 0.1493, 0.9924], ["S", 0.4937, 0.1515, 0.1158], ["Mo", 0.9937, 0.8192, 0.0532], ["S", 0.6611, 0.487, 0.992], ["S", 0.6608, 0.4868, 0.1157], ["Mo", 0.9941, 0.3189, 0.0529], ["S", 0.6606, 0.9858, 0.9902], ["S", 0.6593, 0.9835, 0.1128], ["O", 0.3317, 0.378, 0.7454], ["O", 0.263, 0.7656, 0.408], ["O", 0.9594, 0.6113, 0.3948], ["O", 0.585, 0.483, 0.6785], ["N", 0.3429, 0.1135, 0.3095], ["Zr", 0.1742, 0.0395, 0.5499], ["Zr", 0.1041, 0.5418, 0.3856], ["O", 0.293, 0.7392, 0.5242], ["O", 0.4936, 0.571, 0.5172], ["O", 0.9864, 0.5541, 0.5511], ["O", 0.2538, 0.5791, 0.3317], ["N", 0.5142, 0.9731, 0.4925], ["N", 0.4021, 0.6521, 0.7417], ["Zr", 0.0192, 0.6491, 0.7831], ["N", 0.6155, 0.7342, 0.6687], ["O", 0.9398, 0.2473, 0.5365], ["O", 0.4258, 0.6983, 0.5976], ["Zr", 0.33, 0.9394, 0.3454], ["Zr", 0.7929, 0.5192, 0.662], ["Zr", 0.1162, 0.9105, 0.6701], ["O", 0.9345, 0.1221, 0.6176], ["O", 0.6001, 0.3716, 0.3605], ["N", 0.705, 0.0375, 0.2368], ["O", 0.4532, 0.3395, 0.4599], ["O", 0.853, 0.5787, 0.7354], ["Zr", 0.5052, 0.7879, 0.5217], ["O", 0.5912, 0.4875, 0.808], ["O", 0.3359, 0.166, 0.8247], ["Zr", 0.3746, 0.2489, 0.37], ["O", 0.6502, 0.2316, 0.5407], ["O", 0.9356, 0.3966, 0.3412], ["Zr", 0.6177, 0.557, 0.3264], ["O", 0.6995, 0.885, 0.5623], ["Zr", 0.7982, 0.9079, 0.6445], ["O", 0.073, 0.5019, 0.7676], ["O", 0.3663, 0.0902, 0.5228], ["Zr", 0.5322, 0.5765, 0.6109], ["O", 0.724, 0.4329, 0.4676], ["Zr", 0.8627, 0.3671, 0.5154], ["O", 0.5353, 0.2772, 0.739], ["O", 0.1372, 0.8218, 0.7358], ["Zr", 0.485, 0.0704, 0.5875], ["O", 0.8006, 0.6437, 0.2886], ["O", 0.4738, 0.5267, 0.3997], ["O", 0.1411, 0.7979, 0.3164], ["O", 0.5241, 0.0903, 0.7986], ["O", 0.107, 0.3038, 0.8396], ["N", 0.3398, 0.4203, 0.6395], ["Zr", 0.795, 0.3972, 0.3874], ["O", 0.2128, 0.4645, 0.5446], ["O", 0.8252, 0.0825, 0.8175], ["Zr", 0.2924, 0.8876, 0.4721], ["O", 0.798, 0.343, 0.6472], ["Zr", 0.4193, 0.6772, 0.3775], ["O", 0.2384, 0.6578, 0.6649], ["Zr", 0.6361, 0.9972, 0.4223], ["O", 0.0461, 0.2592, 0.7337], ["Zr", 0.924, 0.2859, 0.8082], ["O", 0.079, 0.4075, 0.642], ["O", 0.7925, 0.3462, 0.8392], ["O", 0.8203, 0.0516, 0.4591], ["Zr", 0.5344, 0.2109, 0.4713], ["Zr", 0.5579, 0.6032, 0.7436], ["Zr", 0.3108, 0.9929, 0.7831], ["O", 0.9341, 0.6312, 0.8544], ["O", 0.2613, 0.9412, 0.6081], ["O", 0.7763, 0.0214, 0.7034], ["Zr", 0.3068, 0.4106, 0.4755], ["Zr", 0.5907, 0.2936, 0.8242], ["Zr", 0.9926, 0.0761, 0.4108], ["O", 0.498, 0.1989, 0.6435], ["N", 0.3667, 0.0649, 0.4141], ["O", 0.5474, 0.3071, 0.8993], ["Zr", 0.8538, 0.9558, 0.7707], ["O", 0.5738, 0.9958, 0.636], ["Zr", 0.1582, 0.2987, 0.5986], ["Zr", 0.9526, 0.7461, 0.3432], ["O", 0.193, 0.2465, 0.4065], ["O", 0.9768, 0.7018, 0.6356], ["Zr", 0.92, 0.7119, 0.5531], ["O", 0.7873, 0.244, 0.741], ["O", 0.5623, 0.783, 0.4437], ["O", 0.7473, 0.6576, 0.3889], ["N", 0.5126, 0.9121, 0.3506], ["O", 0.4155, 0.941, 0.7195], ["O", 0.9358, 0.9049, 0.6953], ["O", 0.0075, 0.9371, 0.371], ["O", 0.4075, 0.3972, 0.3031], ["Zr", 0.6711, 0.925, 0.3047], ["O", 0.9507, 0.4016, 0.4444], ["O", 0.6776, 0.1999, 0.4202], ["Zr", 0.2166, 0.4855, 0.7173], ["O", 0.22, 0.2427, 0.5291], ["Zr", 0.4468, 0.7911, 0.6791], ["O", 0.5688, 0.7117, 0.3136], ["O", 0.1974, 0.1363, 0.6255], ["Zr", 0.1884, 0.2133, 0.7976], ["O", 0.7075, 0.7629, 0.7837], ["Zr", 0.6422, 0.5686, 0.4576], ["Zr", 0.8839, 0.0425, 0.5327], ["Zr", 0.1902, 0.6054, 0.5859], ["O", 0.252, 0.0882, 0.7215], ["O", 0.798, 0.72, 0.4975], ["O", 0.0285, 0.0293, 0.4861], ["O", 0.2039, 0.8181, 0.8314], ["O", 0.7234, 0.5788, 0.5909], ["O", 0.8101, 0.0298, 0.3601], ["Zr", 0.8992, 0.2393, 0.6765], ["Zr", 0.3846, 0.2784, 0.6832], ["O", 0.9615, 0.9106, 0.5833], ["O", 0.112, 0.8453, 0.5118], ["Zr", 0.5864, 0.1379, 0.7135], ["O", 0.2532, 0.533, 0.4356], ["O", 0.0439, 0.0127, 0.7981], ["H", 0.3337, 0.1371, 0.271], ["H", 0.7838, 0.1369, 0.2296], ["H", 0.3401, 0.4287, 0.2991], ["H", 0.6474, 0.0018, 0.2028], ["H", 0.8717, 0.5344, 0.8651], ["H", 0.6531, 0.5593, 0.8328], ["H", 0.1886, 0.8105, 0.8694], ["H", 0.456, 0.2887, 0.9101]]}, "structure_after_r2scan": {"lattice_angstrom": [[11.0, 0.0, 0.0], [-5.5, 9.526, 0.0], [0.0, 0.0, 25.016]], "sites_fractional": [["Mo", 0.1462, 0.6172, 0.06], ["S", 0.813, 0.2847, 0.9972], ["S", 0.8133, 0.2836, 0.1222], ["Mo", 0.313, 0.9504, 0.0604], ["S", 0.9795, 0.6173, 0.9976], ["S", 0.98, 0.6176, 0.1226], ["Mo", 0.1467, 0.1176, 0.0597], ["S", 0.8135, 0.7835, 0.9973], ["S", 0.8136, 0.7852, 0.1225], ["Mo", 0.3133, 0.4508, 0.0596], ["S", 0.9805, 0.1179, 0.997], ["S", 0.9799, 0.1175, 0.122], ["Mo", 0.4789, 0.7833, 0.059], ["S", 0.1464, 0.451, 0.9973], ["S", 0.1466, 0.4504, 0.1221], ["Mo", 0.4806, 0.2845, 0.0601], ["S", 0.1467, 0.9504, 0.9976], ["S", 0.1463, 0.9512, 0.1224], ["Mo", 0.6469, 0.618, 0.0604], ["S", 0.3141, 0.2841, 0.9972], ["S", 0.3133, 0.2844, 0.1221], ["Mo", 0.814, 0.9509, 0.0593], ["S", 0.4804, 0.617, 0.9971], ["S", 0.4791, 0.6176, 0.1221], ["Mo", 0.6465, 0.1173, 0.0595], ["S", 0.3119, 0.7841, 0.9972], ["S", 0.3134, 0.7835, 0.1223], ["Mo", 0.8132, 0.451, 0.0603], ["S", 0.4787, 0.116, 0.9981], ["S", 0.4804, 0.1175, 0.1226], ["Mo", 0.9798, 0.784, 0.0601], ["S", 0.6476, 0.4524, 0.9981], ["S", 0.6466, 0.4511, 0.1229], ["Mo", 0.9799, 0.2841, 0.0596], ["S", 0.6467, 0.9508, 0.9968], ["S", 0.6458, 0.9486, 0.1205], ["O", 0.335, 0.3866, 0.7433], ["O", 0.2699, 0.7769, 0.4071], ["O", 0.9584, 0.6203, 0.3942], ["O", 0.5886, 0.4941, 0.6761], ["N", 0.3437, 0.1212, 0.308], ["Zr", 0.1792, 0.05, 0.5483], ["Zr", 0.1082, 0.5569, 0.3826], ["O", 0.2965, 0.7485, 0.5221], ["O", 0.4969, 0.58, 0.5141], ["O", 0.9905, 0.5632, 0.5487], ["O", 0.2574, 0.5933, 0.3287], ["N", 0.5198, 0.9838, 0.4915], ["N", 0.407, 0.6606, 0.7391], ["Zr", 0.0192, 0.6579, 0.7825], ["N", 0.6195, 0.7451, 0.6666], ["O", 0.9411, 0.254, 0.5326], ["O", 0.4291, 0.7072, 0.5955], ["Zr", 0.3338, 0.9485, 0.3434], ["Zr", 0.7972, 0.5293, 0.6595], ["Zr", 0.1213, 0.9191, 0.6689], ["O", 0.9376, 0.1311, 0.6144], ["O", 0.604, 0.382, 0.3595], ["N", 0.7018, 0.0675, 0.2394], ["O", 0.456, 0.3486, 0.4578], ["O", 0.8558, 0.5883, 0.733], ["Zr", 0.5081, 0.7969, 0.5196], ["O", 0.5942, 0.4982, 0.8082], ["O", 0.3388, 0.172, 0.8234], ["Zr", 0.3777, 0.2592, 0.3685], ["O", 0.6536, 0.2435, 0.5387], ["O", 0.9414, 0.4135, 0.3374], ["Zr", 0.6205, 0.5659, 0.3237], ["O", 0.7019, 0.8908, 0.5605], ["Zr", 0.8034, 0.9166, 0.6423], ["O", 0.0782, 0.5146, 0.7655], ["O", 0.3711, 0.1014, 0.5205], ["Zr", 0.5366, 0.5872, 0.6084], ["O", 0.7279, 0.4417, 0.4655], ["Zr", 0.8668, 0.3765, 0.5127], ["O", 0.5409, 0.2907, 0.7372], ["O", 0.1387, 0.8294, 0.7353], ["Zr", 0.4908, 0.0822, 0.5854], ["O", 0.8045, 0.6484, 0.2872], ["O", 0.4778, 0.5348, 0.3963], ["O", 0.1434, 0.8001, 0.3181], ["O", 0.5323, 0.1047, 0.7953], ["O", 0.1137, 0.3148, 0.8367], ["N", 0.3438, 0.4305, 0.6372], ["Zr", 0.7992, 0.4055, 0.3848], ["O", 0.2157, 0.4738, 0.5417], ["O", 0.8311, 0.0947, 0.8146], ["Zr", 0.2981, 0.8984, 0.4708], ["O", 0.8032, 0.3539, 0.6439], ["Zr", 0.4215, 0.6852, 0.3746], ["O", 0.2422, 0.6679, 0.6629], ["Zr", 0.6396, 0.0049, 0.4201], ["O", 0.0489, 0.2713, 0.7311], ["Zr", 0.9324, 0.2982, 0.8049], ["O", 0.083, 0.4167, 0.6395], ["O", 0.8081, 0.371, 0.8338], ["O", 0.823, 0.0562, 0.4564], ["Zr", 0.54, 0.2227, 0.4691], ["Zr", 0.5626, 0.6121, 0.742], ["Zr", 0.3162, 0.0004, 0.782], ["O", 0.9323, 0.6615, 0.8515], ["O", 0.2674, 0.9528, 0.6066], ["O", 0.7818, 0.0306, 0.7011], ["Zr", 0.3097, 0.4206, 0.4732], ["Zr", 0.603, 0.3084, 0.822], ["Zr", 0.9967, 0.0862, 0.4086], ["O", 0.5025, 0.2105, 0.6415], ["N", 0.3725, 0.0752, 0.4116], ["O", 0.5534, 0.2907, 0.8982], ["Zr", 0.8574, 0.9657, 0.7686], ["O", 0.5785, 0.0092, 0.6352], ["Zr", 0.1627, 0.3083, 0.5961], ["Zr", 0.9541, 0.7556, 0.3419], ["O", 0.1979, 0.2567, 0.4052], ["O", 0.9826, 0.7121, 0.6331], ["Zr", 0.9255, 0.7221, 0.5504], ["O", 0.7915, 0.254, 0.7378], ["O", 0.5637, 0.7914, 0.4412], ["O", 0.7498, 0.6719, 0.3861], ["N", 0.516, 0.9188, 0.3485], ["O", 0.4189, 0.9491, 0.7184], ["O", 0.9418, 0.9146, 0.6931], ["O", 0.0128, 0.9483, 0.3687], ["O", 0.4124, 0.4032, 0.3001], ["Zr", 0.6735, 0.9348, 0.3014], ["O", 0.9544, 0.4112, 0.4411], ["O", 0.6814, 0.2079, 0.4177], ["Zr", 0.2196, 0.4956, 0.715], ["O", 0.2259, 0.2526, 0.5273], ["Zr", 0.4506, 0.8011, 0.6772], ["O", 0.5712, 0.72, 0.3097], ["O", 0.2007, 0.1461, 0.6238], ["Zr", 0.1958, 0.2226, 0.7959], ["O", 0.7115, 0.7721, 0.7815], ["Zr", 0.6462, 0.5775, 0.4546], ["Zr", 0.8862, 0.0483, 0.5303], ["Zr", 0.1937, 0.6151, 0.5837], ["O", 0.2579, 0.0968, 0.7201], ["O", 0.8014, 0.7281, 0.495], ["O", 0.0344, 0.0407, 0.4839], ["O", 0.2138, 0.823, 0.8295], ["O", 0.729, 0.5924, 0.5893], ["O", 0.8107, 0.0363, 0.3571], ["Zr", 0.9019, 0.2482, 0.6731], ["Zr", 0.3889, 0.2885, 0.6812], ["O", 0.9652, 0.9201, 0.5806], ["O", 0.1172, 0.8563, 0.5103], ["Zr", 0.5898, 0.1485, 0.7115], ["O", 0.2564, 0.542, 0.4318], ["O", 0.0476, 0.0239, 0.7959], ["H", 0.3354, 0.1499, 0.2702], ["H", 0.7737, 0.171, 0.2415], ["H", 0.3441, 0.4321, 0.293], ["H", 0.6466, 0.0457, 0.205], ["H", 0.8776, 0.571, 0.8684], ["H", 0.6599, 0.5743, 0.8308], ["H", 0.204, 0.8168, 0.8677], ["H", 0.456, 0.2524, 0.907]]}, "definitions": "The barrier for holes is the channel's valence edge less the insulator's, and that for electrons is the insulator's conduction edge less the channel's. By our own rule, the glass's valence edge passes over one filled level for every 20 anions, which in oxides usually puts it 0.2 to 0.7 eV under the highest, and with nitrogen can put it further. Its conduction edge passes over up to as many empty levels that are spread over fewer than ten atoms.", "run_times": ["r²SCAN and HSE06 on the channel in our DFT code, 2 runs (3 to 12 atoms): 8 to 30 s each on 16 vCPUs (AMD EPYC, Intel Xeon).", "melt, quench and vibrations of the glass with PET-MAD, 6 runs (99 atoms): 1,173 to 2,043 s each on 4 vCPUs (AMD EPYC, Intel Xeon).", "r²SCAN relaxation of the glass in our DFT code, 6 runs (99 atoms): 108 to 392 s each on 16 vCPUs (AMD EPYC).", "levels of the glass in our DFT code, once with HSE06 and twice with dielectric-dependent PBE0, 6 runs (99 atoms): 217 to 528 s each on 16 vCPUs (AMD EPYC, Intel Xeon).", "melt and quench of the film with PET-MAD, 16 runs (122 atoms): 1,449 to 2,379 s each on 4 vCPUs (AMD EPYC).", "relaxation of the sheet on the film with PET-MAD and D3, 16 runs (158 atoms): 440 to 732 s each on 4 vCPUs (AMD EPYC).", "r²SCAN+rVV10 relaxation of the stack in our DFT code, 16 runs (158 atoms): 68 to 264 s each on 16 vCPUs (AMD EPYC, Intel Xeon)."]}